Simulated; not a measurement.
{"series": "Guests put into the same voids of amorphous Ru₅₀Ta₅₀, in which only the guest changes", "guest": "Be", "host": "amorphous Ru₅₀Ta₅₀", "what": "One extra Be atom, put in turn into each cell's roomiest void and the roomiest that lies 4.5 Å or more from that, and the lowest way that was found out of the place in which it comes to rest. That can be the site of a host atom, which it has pushed away. These are single hops, often uphill or with neighbours moving too, and not a path across the film.", "method": "Plane-wave PAW DFT in our DFT code, in neutral cells at the host's own lattice, with a Gaussian smearing of 0.1 eV and no vibrational terms. r²SCAN relaxed the atoms to about 0.025 eV/Å, and ran climbing-image elastic bands to 0.06, at the one k-point (¼, ¼, ¼) and without the program's default test that a top has only one unstable direction. Its energies are single points with a search for lower electronic states, on a shifted 2×2×2 mesh, with a smooth cutoff centred on 510 eV, and are extrapolated to no smearing. PBEsol and RPBE have the same structures, scaled to the host's volume in that functional, with no relaxation or search of their own, so a very low barrier can come out negative. They start from r²SCAN's state, or for a foreign guest from V to Ni afresh, with a moment on it.", "search": "The learned potential PET-MAD-S 1.6 let the guest fall, up to six times, to any lower state that it found within 2 Å or behind a barrier under 0.3 eV. It then pulled it in up to 16 directions until it rested in a well 2 Å or more away, and relaxed up to six of those paths. r²SCAN ran up to four of the lowest. From r²SCAN's start, another learned potential then made bands to up to 32 points around the guest, and r²SCAN ran up to three of the lowest. Where r²SCAN met a lower start, both searches proposed again from there, for up to six rounds in all. r²SCAN's lowest band from the last start that moves the guest 1.8 Å or more is given, with any that ends in a well preferred.", "definitions": "The solution energy is the cell's with the guest, less the host's and that of an atom of the guest's element. Where the host relaxed to a lower state once the guest was taken out, that state is the reference (host_settled_by_eV). The barrier is the path's top over its start, and the top over the element is the sum of those two. Any settling of the glass along the path counts in its top and end. An element's reference is its crystal, relaxed in each functional: hexagonal close-packed Be. A rate is (kT/h) exp(−barrier/kT), with that prefactor assumed, for a guest that is already at the start. It ignores the hop back, and so is no rate of diffusion. Neighbours lie within 0.45 Å of the sum of the two covalent radii. Charges and volumes are Bader's, and are null where the program warned of unstable basins at or beside the guest, and for Be, whose charges proved erratic. Moments are Hirshfeld's, and in a host that is otherwise no magnet a small one on the cell alone may be an artefact. atoms_near lists those within 3.6 Å of the guest, by their x, y and z from it in Å. band is at the one k-point, and gives each image's distance of the guest from its start in Å, and its energy in eV. Of the other bands, an unfinished one was usually stopped as too high, so its top is no saddle, and one to no well ends under 0.05 eV below its top. band's_warnings are the program's own codes. estimated_change_at_a_relaxed_volume_eV comes from the pressures and the bulk modulus, and isn't included in any value.", "lab_check": "This missed its check. In 16 scored cases in glasses of metals alone, the main method's mean barrier was on average 48% from the measured activation energy of diffusion (Hahn et al., 1987; Dörner and Mehrer, 1991; Sharma et al., 1994; Faupel et al., 2003; Rigoni et al., 2024), and too low in all, where our mark was 20%. So these single hops' barriers and rates shouldn't be taken for those of long-range diffusion. Changes between guests in one glass were off by a mean of 0.18 eV, or 65% of their measured size, and 8 of the 8 over 0.3 eV had the right sign. Ag's mean barrier in CuZr was 32% over a doubtful measurement that we had set aside beforehand. No solution energy was checked.", "known_errors": "Sites differ, so in nitrides and carbides a case's mean solution energy has a standard error of about 0.24 eV (34% of its typical size), and its mean barrier one of 0.23 eV (18%). In other hosts those are 0.16 eV (26%) and 0.18 eV (16%). A missed path leaves a barrier too high, and a missed site leaves a solution energy too high and usually its barrier too low. A settling of the glass that no run exposed counts as binding, and leaves a solution energy too low. The later rounds of the search lowered the first round's top by over 0.1 eV in 161 of 791 voids. In 5% of hops the motion across the top is chiefly the host's, so the barrier of the guest's own step may differ. In 15 cases, a search twice as hard from another seed moved 90 solution energies by a mean of 0.24 eV (31% of their mean size): 22 down and 14 up by over 0.1 eV, and at worst by 2.0. It moved 88 barriers by a mean of 0.29 eV (22% of their mean size): 22 down and 24 up by over 0.1 eV, and at worst by 2.5. It moved those 15 cases' mean barriers by a mean of 0.16 eV (12% of their mean size). Going from the one k-point to the mesh moved 1309 barriers of voids and vacancies by a mean of 0.05 eV (5% of their mean size), and a 3×3×3 mesh then moved 16 voids' barriers by a mean of 0.02 eV (1% of their mean size). VASP's r²SCAN, on the same structures, differed from 23 barriers by a mean of 0.005 eV (0.5% of their mean size). The test of a top's order left 13 voids' barriers unchanged, 12 of them in metallic glasses. Three more, in trial cells of nitrides, gave no comparison, as the repeat found a lower start. No larger cell was tried.", "the_host": {"cells": "3 periodic cells with no surface, chosen from four or five for a low energy and no strong Bragg peak, though so small a cell can be partly ordered or demixed. Learned potentials quenched them from the melt (NEP89, under 1 GPa, at about 9 K/ps; PET-MAD-S 1.6 at about 60 and 70 K/ps). The learned PET-MAD-S 1.6 annealed each briefly and kept whichever of 550 or more local disturbances, swaps of unlike atoms among them, lowered it, and r²SCAN relaxed it to about zero stress. Such a glass can still settle further, and a deposited film can be more porous, less pure or crystalline.", "atoms_in_a_cell": {"Ru": 50, "Ta": 50}, "in_r²SCAN_without_spin": {"density_g_cm3": 14.5, "one_cell's_rough_bulk_modulus_GPa": 250, "states_at_the_Fermi_level_per_eV_and_atom": 0.72, "mean_Bader_charges_e": {"Ru": -1.0, "Ta": 1.0}}}, "over_the_voids": {"solution_energy_eV": {"count": 6, "mean": {"r²SCAN": -0.54, "PBEsol": -0.55, "RPBE": -0.53}, "r²SCAN's_range": [-0.95, -0.13], "r²SCAN's_standard_error": 0.12, "methods'_agreement_beyond_0.05_eV": {"on_each_member's_sign": {"agree": 6, "disagree": 0}, "on_each_pair's_order": {"agree": 14, "disagree": 0, "too_close_to_tell": 1}}}, "barrier_eV": {"count": 6, "mean": {"r²SCAN": 1.26, "PBEsol": 1.26, "RPBE": 1.17}, "r²SCAN's_range": [0.48, 1.97], "r²SCAN's_standard_error": 0.24, "methods'_agreement_beyond_0.05_eV": {"on_each_member's_sign": {"agree": 6, "disagree": 0}, "on_each_pair's_order": {"agree": 14, "disagree": 1}}}, "top_over_the_element_eV": {"count": 6, "mean": {"r²SCAN": 0.72, "PBEsol": 0.71, "RPBE": 0.64}, "r²SCAN's_range": [-0.19, 1.18], "r²SCAN's_standard_error": 0.22, "methods'_agreement_beyond_0.05_eV": {"on_each_member's_sign": {"agree": 6, "disagree": 0}, "on_each_pair's_order": {"agree": 15, "disagree": 0}}}}, "voids": [{"cell": 1, "solution_energy_eV": {"r²SCAN": -0.95, "PBEsol": -0.95, "RPBE": -0.91}, "barrier_eV": {"r²SCAN": 1.97, "PBEsol": 1.93, "RPBE": 1.8}, "top_over_the_element_eV": {"r²SCAN": 1.01, "PBEsol": 0.99, "RPBE": 0.89}, "end_over_start_eV": {"r²SCAN": 1.38, "PBEsol": 1.41, "RPBE": 1.3}, "log10_of_the_hop's_rate_per_s": {"100 °C": {"r²SCAN": -13.6, "PBEsol": -13.2, "RPBE": -11.4, "spread": 2.2}, "400 °C": {"r²SCAN": -1.6, "PBEsol": -1.3, "RPBE": -0.3, "spread": 1.3}}, "in_r²SCAN": {"start's_distance_from_the_void_Å": 0.9, "at_the_start": {"neighbours": {"Ru": {"count": 6, "shortest_Å": 2.25, "mean_Å": 2.58}, "Ta": {"count": 5, "shortest_Å": 2.41, "mean_Å": 2.7}}, "charge_e": null, "moment_μB": 0.0, "atoms_near": "Ru 1.58 -1.55 0.39; Ta -1.14 1.64 -1.34; Ta -0.58 -1.14 2.18; Ru 1.39 0.62 2.02; Ru -2.39 -0.83 0.06; Ru -1.43 1.34 1.60; Ta 1.27 -0.06 -2.46; Ru -0.97 -1.12 -2.34; Ta 0.53 2.71 0.69; Ru 2.38 1.39 -0.77; Ta -0.68 -2.88 -0.28"}, "host_atoms_displaced_over_1_Å_at_the_start": {}, "rise_in_the_cell's_pressure_on_insertion_GPa": 1.09, "estimated_change_at_a_relaxed_volume_eV": {"solution_energy": -0.02, "barrier": -0.03}, "at_the_top": {"neighbours": {"Ru": {"count": 3, "shortest_Å": 2.12, "mean_Å": 2.36}, "Ta": {"count": 5, "shortest_Å": 2.38, "mean_Å": 2.69}}, "charge_e": null, "moment_μB": 0.0, "atoms_near": "Ru -0.12 0.74 1.98; Ru -1.38 -1.59 -0.69; Ta 0.21 0.73 -2.26; Ta 0.52 -1.88 1.52; Ta 1.49 2.03 0.02; Ru 2.44 -0.03 1.24; Ta -2.71 1.05 -0.66; Ta -2.37 -0.94 1.73; Ru 2.48 -2.10 -0.36; Ru 0.18 -1.90 -3.05"}, "moving_most_across_the_top": "the guest", "at_the_end": {"neighbours": {"Ru": {"count": 3, "shortest_Å": 2.12, "mean_Å": 2.4}, "Ta": {"count": 6, "shortest_Å": 2.44, "mean_Å": 2.65}}, "charge_e": null, "moment_μB": 0.0}, "jump_Å": 2.46, "neighbours_left_behind": 6, "other_atoms_that_moved_over_1_Å": ["Ru 1.4"], "band": [[0.0, 0.0], [0.1, 0.14], [0.5, 0.7], [1.0, 1.57], [1.4, 1.89], [2.0, 1.58], [2.5, 1.32]], "other_bands'_tops_eV": ["1.89", "1.89", "2.16", "2.39 (unfinished)", "2.65 (unfinished)"], "moved_with_spin": false, "rise_in_the_cell's_pressure_from_start_to_top_GPa": 0.56}}, {"cell": 1, "solution_energy_eV": {"r²SCAN": -0.71, "PBEsol": -0.77, "RPBE": -0.69}, "barrier_eV": {"r²SCAN": 1.82, "PBEsol": 1.86, "RPBE": 1.71}, "top_over_the_element_eV": {"r²SCAN": 1.1, "PBEsol": 1.09, "RPBE": 1.02}, "end_over_start_eV": {"r²SCAN": 1.61, "PBEsol": 1.7, "RPBE": 1.53}, "log10_of_the_hop's_rate_per_s": {"100 °C": {"r²SCAN": -11.6, "PBEsol": -12.3, "RPBE": -10.2, "spread": 2.1}, "400 °C": {"r²SCAN": -0.5, "PBEsol": -0.8, "RPBE": 0.3, "spread": 1.1}}, "in_r²SCAN": {"start's_distance_from_the_void_Å": 0.3, "at_the_start": {"neighbours": {"Ru": {"count": 5, "shortest_Å": 2.24, "mean_Å": 2.34}, "Ta": {"count": 3, "shortest_Å": 2.41, "mean_Å": 2.49}}, "charge_e": null, "moment_μB": 0.0, "atoms_near": "Ru -1.67 -1.47 -0.18; Ru 1.08 -1.57 1.32; Ru -0.40 0.18 -2.28; Ru -0.17 0.89 2.19; Ta 2.31 0.65 0.21; Ta -2.06 1.28 0.29; Ru 0.17 2.43 -0.21; Ta 0.67 -2.18 -1.25; Ta -1.08 -1.86 2.64; Ru 2.39 -0.32 -2.51"}, "host_atoms_displaced_over_1_Å_at_the_start": {}, "rise_in_the_cell's_pressure_on_insertion_GPa": 0.94, "estimated_change_at_a_relaxed_volume_eV": {"solution_energy": -0.02, "barrier": -0.04}, "at_the_top": {"neighbours": {"Ru": {"count": 3, "shortest_Å": 2.22, "mean_Å": 2.29}, "Ta": {"count": 5, "shortest_Å": 2.31, "mean_Å": 2.59}}, "charge_e": null, "moment_μB": 0.0, "atoms_near": "Ru 1.38 -0.76 -1.56; Ru 0.50 -1.88 1.08; Ta -1.33 -1.16 -1.50; Ta -0.15 1.12 2.08; Ru 1.83 1.48 0.54; Ta -0.02 2.14 -1.31; Ta -2.13 -1.26 1.30; Ta -2.72 1.13 -0.45; Ru -1.46 3.16 0.67; Ru 1.70 -0.17 3.13"}, "moving_most_across_the_top": "Ru, 2.2 Å from the guest", "at_the_end": {"neighbours": {"Ru": {"count": 5, "shortest_Å": 2.35, "mean_Å": 2.6}, "Ta": {"count": 5, "shortest_Å": 2.45, "mean_Å": 2.48}}, "charge_e": null, "moment_μB": 0.0}, "jump_Å": 2.68, "neighbours_left_behind": 4, "other_atoms_that_moved_over_1_Å": ["Ta 1.5", "Ru 1.2"], "band": [[0.0, 0.0], [0.1, 0.15], [0.2, 0.52], [0.6, 1.23], [1.0, 1.6], [1.5, 1.75], [1.8, 1.78], [2.1, 1.82], [2.3, 1.7], [2.6, 1.66], [2.7, 1.66]], "other_bands'_tops_eV": ["1.83", "1.83", "2.04 (unfinished)", "2.05 (unfinished)", "2.06 (unfinished)"], "moved_with_spin": false, "rise_in_the_cell's_pressure_from_start_to_top_GPa": 0.81}}, {"cell": 2, "solution_energy_eV": {"r²SCAN": -0.5, "PBEsol": -0.59, "RPBE": -0.56}, "barrier_eV": {"r²SCAN": 0.9, "PBEsol": 1.04, "RPBE": 0.92}, "top_over_the_element_eV": {"r²SCAN": 0.39, "PBEsol": 0.45, "RPBE": 0.36}, "end_over_start_eV": {"r²SCAN": 0.61, "PBEsol": 0.75, "RPBE": 0.65}, "log10_of_the_hop's_rate_per_s": {"100 °C": {"r²SCAN": 0.8, "PBEsol": -1.1, "RPBE": 0.5, "spread": 1.9}, "400 °C": {"r²SCAN": 6.4, "PBEsol": 5.4, "RPBE": 6.3, "spread": 1.0}}, "in_r²SCAN": {"start's_distance_from_the_void_Å": 0.2, "at_the_start": {"neighbours": {"Ru": {"count": 5, "shortest_Å": 2.21, "mean_Å": 2.3}, "Ta": {"count": 3, "shortest_Å": 2.45, "mean_Å": 2.48}}, "charge_e": null, "moment_μB": 0.0, "atoms_near": "Ru -1.65 0.90 -1.16; Ru 1.80 0.66 1.19; Ru 0.36 -0.75 -2.16; Ru -0.53 2.03 1.08; Ru -0.33 -0.79 2.22; Ta 0.93 -2.26 0.14; Ta 1.20 1.69 -1.36; Ta -1.89 -1.64 0.28; Ta 3.17 -0.41 -0.90; Ru -3.20 1.25 0.97"}, "host_atoms_displaced_over_1_Å_at_the_start": {}, "rise_in_the_cell's_pressure_on_insertion_GPa": 0.96, "estimated_change_at_a_relaxed_volume_eV": {"solution_energy": -0.02, "barrier": -0.03}, "at_the_top": {"neighbours": {"Ru": {"count": 4, "shortest_Å": 2.16, "mean_Å": 2.22}, "Ta": {"count": 3, "shortest_Å": 2.35, "mean_Å": 2.59}}, "charge_e": null, "moment_μB": 0.0, "atoms_near": "Ru 0.04 0.57 -2.08; Ru 1.09 1.89 0.19; Ru 1.23 -1.14 1.51; Ru -1.80 1.39 0.07; Ta -0.56 -2.22 -0.52; Ta -0.30 0.94 2.28; Ta 2.19 -1.70 -0.97; Ru -2.35 -0.69 -1.85; Ru 3.21 0.50 0.28; Ta -3.11 -1.02 0.70; Ta -0.87 -2.12 2.59"}, "moving_most_across_the_top": "the guest", "at_the_end": {"neighbours": {"Ru": {"count": 5, "shortest_Å": 2.14, "mean_Å": 2.37}, "Ta": {"count": 3, "shortest_Å": 2.36, "mean_Å": 2.53}}, "charge_e": null, "moment_μB": 0.0}, "jump_Å": 2.35, "neighbours_left_behind": 4, "other_atoms_that_moved_over_1_Å": [], "band": [[0.0, 0.0], [0.1, -0.02], [0.2, 0.08], [0.6, 0.23], [0.8, 0.29], [1.3, 0.6], [1.7, 0.85], [2.1, 0.69], [2.4, 0.65]], "band's_warnings": ["neb_end_point"], "other_bands'_tops_eV": ["0.85", "1.21 (unfinished)", "1.23 (unfinished)", "2.17 (unfinished)"], "moved_with_spin": false, "rise_in_the_cell's_pressure_from_start_to_top_GPa": 0.52}}, {"cell": 2, "solution_energy_eV": {"r²SCAN": -0.29, "PBEsol": -0.24, "RPBE": -0.26}, "barrier_eV": {"r²SCAN": 1.47, "PBEsol": 1.39, "RPBE": 1.33}, "top_over_the_element_eV": {"r²SCAN": 1.18, "PBEsol": 1.15, "RPBE": 1.07}, "end_over_start_eV": {"r²SCAN": 1.07, "PBEsol": 1.0, "RPBE": 1.0}, "log10_of_the_hop's_rate_per_s": {"100 °C": {"r²SCAN": -6.9, "PBEsol": -5.9, "RPBE": -5.1, "spread": 1.8}, "400 °C": {"r²SCAN": 2.2, "PBEsol": 2.7, "RPBE": 3.2, "spread": 1.0}}, "in_r²SCAN": {"start's_distance_from_the_void_Å": 1.0, "at_the_start": {"neighbours": {"Ru": {"count": 4, "shortest_Å": 2.33, "mean_Å": 2.43}, "Ta": {"count": 6, "shortest_Å": 2.4, "mean_Å": 2.66}}, "charge_e": null, "moment_μB": 0.0, "atoms_near": "Ru -0.75 -2.14 -0.55; Ru -0.64 2.05 -1.07; Ta -1.33 -0.69 1.88; Ta 1.94 1.11 -0.91; Ru 1.41 0.00 2.00; Ru 2.06 -1.45 -0.44; Ta -0.33 -0.58 -2.49; Ta -2.66 0.27 -0.58; Ta 0.24 2.36 1.41; Ta 0.68 -2.63 1.40; Ru -2.54 2.15 1.28"}, "host_atoms_displaced_over_1_Å_at_the_start": {}, "rise_in_the_cell's_pressure_on_insertion_GPa": 1.19, "estimated_change_at_a_relaxed_volume_eV": {"solution_energy": -0.03, "barrier": -0.02}, "at_the_top": {"neighbours": {"Ru": {"count": 2, "shortest_Å": 2.23, "mean_Å": 2.33}, "Ta": {"count": 5, "shortest_Å": 2.38, "mean_Å": 2.58}}, "charge_e": null, "moment_μB": 0.0, "atoms_near": "Ru -0.24 2.20 0.28; Ta 0.27 -1.66 -1.68; Ru -0.10 -2.30 0.76; Ta 2.20 1.08 0.46; Ta -2.47 0.39 0.39; Ta -0.66 -0.34 2.46; Ta -1.16 1.75 -2.06; Ru 2.50 -1.34 0.92; Ru 2.51 -0.17 -1.88; Ru -2.03 -0.54 -2.42"}, "moving_most_across_the_top": "the guest", "at_the_end": {"neighbours": {"Ru": {"count": 2, "shortest_Å": 2.34, "mean_Å": 2.37}, "Ta": {"count": 6, "shortest_Å": 2.42, "mean_Å": 2.6}}, "charge_e": null, "moment_μB": 0.0}, "jump_Å": 3.23, "neighbours_left_behind": 7, "other_atoms_that_moved_over_1_Å": ["Ta 1.2"], "band": [[0.0, 0.0], [0.1, 0.21], [0.1, 0.49], [0.6, 1.03], [1.2, 1.41], [1.7, 1.21], [1.9, 1.15], [2.4, 0.83], [2.6, 0.97], [3.0, 1.38], [3.2, 1.28]], "band's_warnings": ["neb_end_point"], "other_bands'_tops_eV": ["1.41", "1.83", "1.81 (unfinished)", "1.82 (unfinished)", "1.88 (unfinished)"], "moved_with_spin": false, "rise_in_the_cell's_pressure_from_start_to_top_GPa": 0.32}}, {"cell": 3, "solution_energy_eV": {"r²SCAN": -0.13, "PBEsol": -0.08, "RPBE": -0.11}, "barrier_eV": {"r²SCAN": 0.96, "PBEsol": 0.88, "RPBE": 0.8}, "top_over_the_element_eV": {"r²SCAN": 0.83, "PBEsol": 0.8, "RPBE": 0.69}, "end_over_start_eV": {"r²SCAN": -0.08, "PBEsol": -0.09, "RPBE": -0.14}, "log10_of_the_hop's_rate_per_s": {"100 °C": {"r²SCAN": 0.0, "PBEsol": 1.0, "RPBE": 2.1, "spread": 2.1}, "400 °C": {"r²SCAN": 6.0, "PBEsol": 6.6, "RPBE": 7.1, "spread": 1.1}}, "in_r²SCAN": {"start's_distance_from_the_void_Å": 0.2, "at_the_start": {"neighbours": {"Ru": {"count": 2, "shortest_Å": 2.29, "mean_Å": 2.38}, "Ta": {"count": 6, "shortest_Å": 2.36, "mean_Å": 2.53}}, "charge_e": null, "moment_μB": 0.0, "atoms_near": "Ru -0.55 -1.37 -1.75; Ta -1.81 -0.75 1.31; Ta 1.99 -1.20 -0.54; Ta 0.30 1.40 1.94; Ta 1.02 1.46 -1.70; Ru -1.28 2.12 0.09; Ta -2.28 0.35 -1.41; Ta 0.88 -1.47 2.29; Ru -0.20 -3.07 0.41; Ta 2.96 1.05 0.70; Ru 1.35 3.25 0.22"}, "host_atoms_displaced_over_1_Å_at_the_start": {}, "rise_in_the_cell's_pressure_on_insertion_GPa": 1.15, "estimated_change_at_a_relaxed_volume_eV": {"solution_energy": -0.03, "barrier": -0.03}, "at_the_top": {"neighbours": {"Ru": {"count": 3, "shortest_Å": 2.41, "mean_Å": 2.55}, "Ta": {"count": 5, "shortest_Å": 2.33, "mean_Å": 2.54}}, "charge_e": null, "moment_μB": 0.0, "atoms_near": "Ta -1.01 1.19 -1.73; Ta 0.77 -2.17 0.38; Ru 0.24 2.27 0.75; Ta 2.06 0.13 1.38; Ru -1.45 -1.83 -0.96; Ta -0.68 0.33 2.47; Ru -2.37 1.14 0.68; Ta 0.35 -1.38 -2.62; Ta 2.95 -0.64 -1.49; Ru 1.63 1.11 -2.88; Ta -2.63 -1.75 1.71"}, "moving_most_across_the_top": "the guest", "at_the_end": {"neighbours": {"Ru": {"count": 2, "shortest_Å": 2.34, "mean_Å": 2.37}, "Ta": {"count": 6, "shortest_Å": 2.37, "mean_Å": 2.52}}, "charge_e": null, "moment_μB": 0.0}, "jump_Å": 2.93, "neighbours_left_behind": 6, "other_atoms_that_moved_over_1_Å": ["Ta 1.2"], "band": [[0.0, 0.0], [0.1, 0.16], [0.3, 0.35], [0.5, 0.3], [0.7, 0.33], [1.0, 0.65], [1.6, 1.01], [2.2, 0.61], [2.7, 0.29], [2.9, 0.02]], "other_bands'_tops_eV": ["1.01", "1.70", "1.38 (unfinished)", "1.41 (unfinished)", "1.42 (unfinished)"], "proposed_paths_that_gave_no_band": 1, "moved_with_spin": false, "rise_in_the_cell's_pressure_from_start_to_top_GPa": 0.56}}, {"cell": 3, "solution_energy_eV": {"r²SCAN": -0.67, "PBEsol": -0.66, "RPBE": -0.65}, "barrier_eV": {"r²SCAN": 0.48, "PBEsol": 0.47, "RPBE": 0.44}, "top_over_the_element_eV": {"r²SCAN": -0.19, "PBEsol": -0.19, "RPBE": -0.21}, "end_over_start_eV": {"r²SCAN": 0.3, "PBEsol": 0.3, "RPBE": 0.28}, "log10_of_the_hop's_rate_per_s": {"100 °C": {"r²SCAN": 6.4, "PBEsol": 6.6, "RPBE": 7.0, "spread": 0.6}, "400 °C": {"r²SCAN": 9.6, "PBEsol": 9.7, "RPBE": 9.9, "spread": 0.3}}, "in_r²SCAN": {"start's_distance_from_the_void_Å": 0.5, "at_the_start": {"neighbours": {"Ru": {"count": 4, "shortest_Å": 2.16, "mean_Å": 2.27}, "Ta": {"count": 4, "shortest_Å": 2.43, "mean_Å": 2.59}}, "charge_e": null, "moment_μB": 0.0, "atoms_near": "Ru 1.42 -1.55 0.48; Ru -1.75 0.55 1.27; Ru 1.49 0.33 -1.66; Ta -0.56 2.30 -0.52; Ru -1.62 0.05 -1.84; Ta -0.77 -2.20 -1.12; Ta 0.15 -0.46 2.61; Ta 2.13 1.51 0.68; Ru -1.03 -2.73 1.41; Ta -3.49 -0.76 -0.23"}, "host_atoms_displaced_over_1_Å_at_the_start": {}, "rise_in_the_cell's_pressure_on_insertion_GPa": 0.97, "estimated_change_at_a_relaxed_volume_eV": {"solution_energy": -0.02, "barrier": 0.0}, "at_the_top": {"neighbours": {"Ru": {"count": 3, "shortest_Å": 2.22, "mean_Å": 2.28}, "Ta": {"count": 4, "shortest_Å": 2.39, "mean_Å": 2.57}}, "charge_e": null, "moment_μB": 0.0, "atoms_near": "Ru 0.90 -2.02 -0.18; Ru -2.16 -0.05 0.52; Ta 1.97 1.35 -0.12; Ta -1.00 1.77 -1.28; Ru 0.92 -0.15 -2.23; Ta -0.44 -1.11 2.16; Ta -0.06 2.69 1.37; Ru 1.32 0.90 2.61; Ta 2.54 -1.13 1.71; Ta -1.13 -2.52 -1.79; Ru -2.14 -0.39 -2.60; Ru 3.26 -0.76 -0.99"}, "moving_most_across_the_top": "the guest", "at_the_end": {"neighbours": {"Ru": {"count": 3, "shortest_Å": 2.2, "mean_Å": 2.46}, "Ta": {"count": 5, "shortest_Å": 2.37, "mean_Å": 2.48}}, "charge_e": null, "moment_μB": 0.0}, "jump_Å": 2.13, "neighbours_left_behind": 3, "other_atoms_that_moved_over_1_Å": [], "band": [[0.0, 0.0], [0.4, 0.27], [1.0, 0.56], [1.4, 0.49], [1.7, 0.43], [1.9, 0.4], [2.1, 0.37]], "other_bands'_tops_eV": ["0.57", "0.70 (unfinished)", "0.73 (unfinished)", "0.73 (unfinished)"], "moved_with_spin": false, "rise_in_the_cell's_pressure_from_start_to_top_GPa": 0.12}}], "run_times": ["a search for paths on the learned potential PET-MAD-S 1.6 (101 atoms): 1,479 s on 16 vCPUs (Intel Xeon).", "r²SCAN relaxations and elastic bands in our DFT code, for a guest in a void, 12 runs (101 atoms): 44 to 122 s each on one H100.", "searches for saddles and their ends with a learned potential, and not DFT, 6 runs (101 atoms): 66 to 136 s each on one shared H100.", "searches for lower electronic states, and single points in r²SCAN, PBEsol and RPBE, in our DFT code, 6 runs (101 atoms): 149 to 192 s each on one H100.", "r²SCAN relaxation of an element's crystal in our DFT code (2 atoms): 7 s on 8 vCPUs (AMD EPYC).", "PBEsol relaxation of an element's crystal in our DFT code (2 atoms): 6 s on 8 vCPUs (AMD EPYC).", "RPBE relaxation of an element's crystal in our DFT code (2 atoms): 6 s on 8 vCPUs (AMD EPYC).", "searches for lower electronic states, and single points in r²SCAN, PBEsol and RPBE, in our DFT code, 3 runs (100 atoms): 46 to 56 s each on one H200."]}